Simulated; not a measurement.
{"material": "amorphous B₆₇Si₂₄N₉ at 2.292 g/cm³", "nominal_atomic_percent": {"B": 67.0, "N": 9.0, "Si": 24.0}, "how_its_cells_were_made": "Learned potentials (NEPs) cooled 6 melts of about 100 atoms (starting temperature 2700 to 3300 K) at 5.9 to 27 K/ps, at the stated density. Of several coolings of each, the amorphous one of lowest energy was annealed by the learned potential PET-MAD. The amorphous ones were 6 from NEP89. VASP, in r²SCAN+rVV10 without spin, then relaxed each glass's atoms at 0 K. Springs hindered gas molecules from forming while it was hot, and where there is Si they also hinder any O from bonding to C or H. The density is an input. So fast a quench leaves far more dangling bonds than a real film has, and the composition may really crystallise or unmix.", "cell": "Number 5 of 6. One cell's values scatter about the glass's.", "atoms_in_the_cell": {"B": 67, "N": 9, "Si": 24}, "structure": {"method": "A learned potential's quench, last relaxed in r²SCAN+rVV10 by our DFT code.", "cubic_cell_side_angstrom": 10.337, "positions_angstrom": {"B": [[7.76, 5.97, 5.41], [7.2, 3.15, 0.09], [4.15, 8.66, 10.22], [2.59, 6.85, 5.29], [8.02, 4.22, 4.72], [9.0, 3.32, 5.72], [0.46, 5.83, 3.44], [1.86, 8.53, 7.59], [6.05, 6.21, 1.58], [7.92, 9.82, 10.1], [2.72, 3.0, 1.13], [5.37, 7.65, 9.48], [1.11, 2.38, 0.56], [2.13, 1.37, 1.59], [8.57, 4.33, 7.86], [0.11, 6.82, 0.75], [8.52, 4.29, 0.76], [5.97, 7.63, 7.95], [2.96, 7.13, 6.98], [4.88, 7.34, 2.35], [2.57, 8.54, 5.99], [7.65, 5.43, 1.85], [6.43, 8.9, 0.33], [2.12, 3.68, 9.88], [10.18, 7.73, 5.55], [1.75, 5.72, 6.43], [3.11, 3.51, 2.84], [7.07, 3.85, 1.6], [8.81, 5.79, 7.06], [0.15, 8.09, 7.34], [8.4, 5.68, 8.76], [7.65, 4.52, 6.42], [0.89, 9.09, 6.03], [7.94, 4.13, 9.36], [4.32, 5.86, 5.83], [8.16, 7.05, 9.64], [3.85, 1.6, 1.36], [1.75, 1.26, 8.11], [0.07, 6.39, 6.65], [6.99, 0.25, 3.86], [4.92, 9.09, 1.47], [1.42, 5.89, 1.9], [6.4, 8.03, 1.89], [1.13, 0.68, 10.21], [1.38, 6.76, 7.89], [3.6, 7.82, 1.28], [8.98, 5.94, 0.3], [4.63, 0.34, 2.26], [0.97, 2.37, 9.18], [5.82, 8.39, 6.32], [5.73, 6.78, 5.52], [0.91, 6.37, 5.01], [8.94, 1.32, 2.59], [5.37, 6.06, 10.28], [2.19, 2.36, 3.91], [1.4, 8.04, 4.71], [3.82, 6.87, 10.15], [3.03, 4.95, 1.99], [7.3, 8.31, 7.11], [7.15, 7.62, 5.46], [5.01, 0.43, 3.96], [8.66, 7.52, 4.72], [4.76, 7.07, 7.0], [7.72, 7.02, 8.05], [4.25, 6.06, 1.33], [2.52, 2.84, 8.34], [6.76, 7.15, 0.32]], "N": [[0.32, 8.23, 0.88], [7.71, 1.42, 3.28], [9.67, 0.03, 2.47], [0.57, 0.07, 5.33], [1.42, 8.74, 3.42], [1.72, 1.25, 3.07], [9.77, 2.44, 6.47], [2.03, 2.56, 5.35], [4.3, 4.43, 6.14]], "Si": [[9.86, 2.96, 1.65], [4.18, 9.32, 5.1], [8.79, 5.85, 3.48], [6.96, 3.05, 3.41], [8.79, 8.76, 8.4], [4.12, 2.77, 9.98], [1.69, 7.91, 1.96], [4.31, 7.2, 4.16], [2.63, 3.85, 6.5], [5.72, 4.32, 9.4], [1.16, 4.12, 2.87], [0.94, 1.48, 6.22], [5.78, 3.93, 7.04], [3.86, 1.14, 8.35], [6.26, 0.09, 5.7], [7.56, 8.67, 3.45], [2.57, 9.69, 9.17], [9.81, 9.84, 0.71], [6.0, 1.58, 7.48], [0.7, 10.29, 3.59], [7.64, 1.37, 9.33], [4.7, 2.3, 3.43], [9.47, 2.54, 8.27], [2.04, 5.83, 9.66]]}}, "density": {"method": "It's an input.", "g_per_cm3": 2.29}, "pressure": {"method": "The static pressure at that density, in r²SCAN+rVV10 by our DFT code.", "known_error": "It was within 1.5 GPa of VASP's in 19 films. It depends on the quench, and isn't a prediction of a deposited film's stress.", "gpa": -5.6}, "thermal_conductivity": {"method": "Calculated by the harmonic theory of Allen and Feldman, in r²SCAN+rVV10 without spin, by our plane-wave PAW DFT code. That relaxed the cell's atoms again at its volume, to 0.003 eV/Å, and found its force constants by perturbation theory, at 500 eV and the k-point (¼, ¼, ¼). They were interpolated to 4×4×4 wavevectors. The long-ranged forces of the Born charges are left out in this cell, where the filled and empty levels at that k-point, which may be a defect's, lie within 0.5 eV, and the levels there are smeared by 0.05 eV. A mode's diffusivity sums its couplings to the others by the heat flux, and we gave that sum's delta function a Gaussian's standard deviation of 1.8 meV, which is four spacings of the lower half of the modes. The modes have Bose–Einstein statistics, and the structure is frozen at every temperature. Anharmonicity, the long free paths of sound waves, any electrons' heat and a film's interfaces are left out.", "known_error": "It failed its check, and can read far too low. For 17 films of silicon nitride, silicon and carbon at room temperature, it gave a median 0.7 of the measured value, and 0.4 to 1.0 for eight in ten. It told them apart no better than one constant does. Hydrogenated silicon came out at a third of the measured value, and a bulk diamond-like carbon at under a tenth. Three carbon films read 0.8 to 1.5 at room temperature, and 0.4 to 0.9 at 100 K.", "cautions": ["Some of these results are doubtful; see the notes after them."], "at_300_k_w_per_m_k": 0.996, "along_x_y_and_z_at_300_k_w_per_m_k": [0.993, 1.01, 0.987], "by_temperature_w_per_m_k": {"100 K": 0.423, "150 K": 0.648, "200 K": 0.808, "250 K": 0.919, "300 K": 0.996, "400 K": 1.09, "500 K": 1.14, "600 K": 1.18}, "notes_on_the_results": {"cautions": ["In this cell, halving or doubling the Gaussian changes the value at 100 K by 18%."]}}, "run_times": ["r²SCAN+rVV10 relaxation, perturbation theory and Allen–Feldman sums in our DFT code (100 atoms): 401 s on 16 vCPUs (AMD EPYC)."]}